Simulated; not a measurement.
{"formula": "HfNb2In", "space_group": "P4/mmm", "property": "optical response and colour of a metal", "method": {"name": "r²SCAN", "program": "dft", "known_error": "In our tests on 21 metals, its reflectance near 633 nm missed the measured one by 4 percentage points in the median, but by 19 to 28 in copper, TiN and AuAl₂, and in an earlier test by 38 in VN."}, "notes": ["The spectrum is that of independent particles, without local fields or spin–orbit coupling. The free electrons' damping isn't calculated, but taken as 0.1 eV. The transitions between bands are smeared by 0.1 eV, and their lifetimes, which would smooth peaks and dips, are left out.", "A reflectance is a flat surface's at normal incidence, and the colour is that of its mirror reflection in daylight. They and ε are means over polarisations. The film is free-standing and has that mean ε, and the sunlight is AM1.5G. The sphere is far smaller than the wavelength, and a value for a range is a mean over photon energy.", "The lowest plasmon is taken as the first energy at which ε₁ rises through zero with an ε₂ under 2, or under 5 if that zero is sharp. The strongest peak of energy loss can lie far higher. Over 8 eV ε₁ often grazes zero, so the plasmon can be many eV wide, and another zero could have counted. Its energy hasn't been tested against measurement."], "values": {"unscreened_plasma_energy_of_free_electrons_eV": 4.3, "least_unscreened_plasma_energy_over_polarisations_eV": 3.74, "polarisation_of_plasmon_and_onset": "across c", "lowest_plasmon_eV": 17.21, "interband_onset_eV": null, "reflectance_percent": {"450 nm": 57, "550 nm": 56, "633 nm": 56, "650 nm": 57}, "permittivity_at_633_nm": {"ε1": 0.59, "ε2": 24}, "interband_ε2": {"0.5 eV": 56, "0.75 eV": 62, "1 eV": 38, "1.25 eV": 30, "1.5 eV": 27, "2 eV": 23, "3 eV": 17, "5 eV": 8.3}, "colour_CIELAB": {"L*": 80, "a*": 0, "b*": -1, "C*": 1}, "sunlight_absorbed_by_an_opaque_piece_percent": 40, "daylight_through_a_10_nm_film_percent": 18, "width_of_hyperbolic_range_eV": 0.0, "absorption_of_a_small_sphere_in_water_um2_per_um3": {"400 to 700 nm": 12, "700 to 1350 nm": 4.5}, "mean_interband_ε2_from_800_to_2500_nm": 42}, "structure": {"cell": {"a": 4.106, "c": 4.643}, "sites": [["Hf", "1a", 0, 0, 0], ["Nb", "2e", 0, 0.5, 0.5], ["In", "1c", 0.5, 0.5, 0]], "relaxed_in": "r²SCAN", "starting_structure": "a calculated one from the Alexandria database"}, "ground_state": {"method": "r²SCAN", "program": "dft", "energy_above_hull_meV_per_atom": 47, "magnetic_order": "none"}, "notes_on_the_results": {"notes": ["The free electrons' plasma energy is 4.30 eV (4.6 across c and 3.7 along c). The plasmon is given for light polarised across c, where the crystal conducts best. That polarisation's ε₁ first rises through zero at 1.52 eV, but with an ε₂ of 27 that is too damped to count as a plasmon. The lowest zero that is sharp, or has little loss, is the plasmon at 17.21 eV. By axis, the lowest plasmons are: none under 8 eV (a zero at 1.52 eV is too damped) across c and 7.18 eV (a zero at 0.94 eV is too damped) along c.", "For light polarised across c, the ε₂ of the transitions between bands is already over 1 at 0.3 eV, the lowest energy that is looked at, so no onset is given. A clear window, in which it stays under 1 just above the plasmon, is looked for only where the plasmon lies under 5 eV.", "The absorption of a small sphere of it in water has no strong, clear peak between 0.5 and 5 eV, but rises to 66 μm² per μm³ by 5 eV. The sphere's plasmon needs ε₁ near −3.5 and a small ε₂.", "From 0.95 eV to 1.52 eV, ε₁ is negative for one polarisation and positive for another, and that is the widest of several such stretches. But to count as hyperbolic it has to be larger in size than ε₂ in both, and no such range is 0.05 eV wide. Within that stretch it comes nearest at 1.19 eV, where ε is −6.8 + 34i across c and 5.3 + 27i along c."]}, "run_times": {"this_property": ["r²SCAN single point with independent-particle optics (4 atoms, 768 k-points, 384-point k-mesh for the optics, 72 bands, k·p interpolation between the k-points): 44 s on 4 vCPUs (AMD EPYC)."]}}